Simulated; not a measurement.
{"formula": "In2SnSe4", "space_group": "C2/m", "property": "electronic permittivity and Born charges", "method": {"name": "HSE06 perturbation theory, with the ions held, on the structure from r²SCAN+rVV10", "program": "dft", "known_error": "In our tests of HSE06 on 19 crystals without moments, the electronic permittivity was typically 2% from the measured one, and at worst 35% too low."}, "notes": ["HSE06, or a U, can also open a gap in a crystal that is really a metal, and an insulator's response then doesn't apply to it.", "The structure's stability wasn't tested in HSE06.", "The remaining notes are on the crystal's structure and ground state.", "The ground state's two gaps alone don't show whether spin–orbit coupling has inverted the bands."], "caution": "Some of these results are doubtful; see the notes after them.", "values": {"electronic_permittivity": null, "refractive_index": null, "principal_refractive_indices": null, "birefringence": null, "reflectance_below_the_gap": null, "electronic_polarisability_Å3_per_formula_unit": null, "electronic_permittivity_tensor": null, "born_charges_e": null}, "structure": {"cell": {"a": 14.916, "b": 4.05, "c": 6.808, "beta": 113.47}, "sites": [["In", "4i", 0.2659, 0, 0.2827], ["Sn", "2a", 0, 0, 0], ["Se", "4i", 0.1302, 0, 0.4623], ["Se", "4i", 0.3563, 0, 0.0085]], "relaxed_in": "r²SCAN+rVV10", "starting_structure": "a calculated one from the Alexandria database"}, "ground_state": {"method": "r²SCAN+rVV10", "program": "dft", "energy_above_hull_meV_per_atom": 38, "magnetic_order": "none"}, "notes_on_the_results": {"notes": ["The numbers that follow are only as calculated, and are too unsure to count as results. The response to a field didn't converge with the k-points of our usual mesh, and no finer one was run.", "Electronic permittivity ε∞, with the ions held: 10.61 along b, and from 9.56 to 12.31 in the plane of a and c, with a mean of 10.83. Well below the gap and above the vibrations, the mean gives a refractive index of 3.290, and the birefringence is 0.416.", "Born charges in e, as means over directions: In +3.99 (principal values +3.48, +4.17 and +4.31), Sn +4.77 (principal values +3.02, +4.55 and +6.75), Se1 −2.52 (principal values −3.93, −2.24 and −1.38), Se2 −3.86 (principal values −4.95, −4.34 and −2.27).", "The crystal has no gap in r²SCAN+rVV10, and a separate run found one of 0.14 eV in HSE06. Band gap in HSE06, with spin–orbit coupling: 0.12 eV, against 0.14 eV without it. With it the least direct gap is 0.80 eV.", "Where the gap without exact exchange is narrow or closed, as it is here, HSE06's electronic permittivity can be far off.", "The remaining notes are on the crystal's structure and ground state.", "The ground state's bands, in r²SCAN+rVV10, touch or overlap only slightly, and that functional can close a real gap."]}, "run_times": {"this_property": ["HSE06 single point (7 atoms, 48 k-points): 23 s on 16 vCPUs (Intel Xeon).", "HSE06 DFPT permittivity and Born charges with their ground state (7 atoms, 48 k-points): 19 min on 16 vCPUs (Intel Xeon).", "Together these used 5.2 vCPU-hours."]}}